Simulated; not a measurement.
{"formula": "C13H11NO4", "space_group": "P-1", "property": "Bader charges", "method": {"name": "r²SCAN+rVV10, with Bader's analysis of the density", "program": "our DFT code", "known_error": "In our tests on over 100 crystals, our DFT code's and VASP's mean charges of an element differed by 0.01 e in the median, and by about 0.3 e at most, in perchlorates, where our DFT code's match a calculation with all the electrons."}, "notes": ["Sites are numbered by element in the order of the structure's list, and are given only where an element's atoms differ by 0.05 e or more.", "A Bader charge is not an oxidation state: in a salt it's usually smaller, and in an alloy it also counts how the atoms share the space.", "Our own script averages the atoms' charges, and gives any maximum of the density on a bond between two like atoms of a non-metal or metalloid to those atoms.", "The remaining notes are on the crystal's structure and ground state.", "In a crystal of molecules, the gap in r²SCAN+rVV10 was typically 35 to 45% narrower than by G₀W₀ in our tests."], "values": {"mean_charges_e": {"C": 0.39, "H": 0.09, "O": -1.19, "N": -1.27}, "charges_of_unlike_sites_e": {"C1": 0.4, "C2": -0.05, "C3": -0.01, "C4": 1.53, "C5": 1.22, "C6": 1.59, "C7": 0.0, "C8": 0.0, "C9": -0.03, "C10": 0.44, "C11": 0.01, "C12": -0.04, "C13": 0.01, "H1": 0.07, "H2": 0.09, "H3": 0.08, "H4": 0.12, "H5": 0.05, "H6": 0.09, "H7": 0.1, "H8": 0.07, "H9": 0.1, "H10": 0.08, "H11": 0.1, "O1": -1.17, "O2": -1.22, "O3": -1.13, "O4": -1.25}, "mean_basin_volumes_Å3": {"C": 9.2, "H": 6.0, "O": 15.9, "N": 16.5}}, "structure": {"cell": {"a": 5.399, "b": 7.153, "c": 14.988, "alpha": 95, "beta": 95.31, "gamma": 111.32}, "sites": [["C", "2i", -0.0177, 0.1611, 0.3725], ["C", "2i", 0.0618, 0.3347, 0.8984], ["C", "2i", 0.1674, 0.7278, 0.6474], ["C", "2i", 0.1671, 0.2136, 0.4569], ["C", "2i", 0.1713, 0.9453, 0.3731], ["C", "2i", 0.2454, 0.2902, 0.966], ["C", "2i", 0.2628, 0.7773, 0.3553], ["C", "2i", 0.3466, 0.7432, 0.7272], ["C", "2i", 0.3958, 0.8857, 0.8043], ["C", "2i", 0.3166, 0.2566, 0.1209], ["C", "2i", 0.3579, 0.3968, 0.1962], ["C", "2i", 0.4744, 0.6031, 0.7283], ["C", "2i", 0.4363, 0.1141, 0.1201], ["H", "2i", 0.0466, 0.2467, 0.8334], ["H", "2i", 0.1338, 0.6926, 0.0805], ["H", "2i", 0.1569, 0.4954, 0.8913], ["H", "2i", 0.144, 0.6062, 0.5945], ["H", "2i", 0.1285, 0.6695, 0.2999], ["H", "2i", 0.267, 0.7033, 0.4158], ["H", "2i", 0.3005, 0.9954, 0.8045], ["H", "2i", 0.2645, 0.5069, 0.1934], ["H", "2i", 0.4359, 0.4924, 0.6692], ["H", "2i", 0.4677, 0.834, 0.3381], ["H", "2i", 0.3999, 0.0051, 0.0611], ["O", "2i", 0.1473, 0.2651, 0.047], ["O", "2i", 0.2235, 0.3435, 0.5204], ["O", "2i", 0.2858, 0.0701, 0.4533], ["O", "2i", 0.4598, 0.2831, 0.9538], ["N", "2i", -0.0026, -0.0095, 0.3241]], "relaxed_in": "r²SCAN+rVV10", "starting_structure": "a measured one from the Crystallography Open Database"}, "ground_state": {"method": "r²SCAN+rVV10", "program": "our DFT code", "energy_above_hull_meV_per_atom": 227, "magnetic_order": "none"}, "notes_on_the_results": {"notes": ["The remaining notes are on the crystal's structure and ground state.", "Its volume ends 10% smaller than in the measured structure from which it began. The calculation leaves out thermal and zero-point expansion."]}, "run_times": {"this_property": ["Our DFT code, r²SCAN+rVV10 single point with Bader charges (58 atoms, 80 k-points): 26 s on 16 vCPUs (AMD EPYC)."]}}